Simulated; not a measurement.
{"material": "amorphous SiO₂/largely crystalline HfO₂ with an oxide layer of 50% Lu and 50% Nb", "family": "dipole layers between amorphous silica and largely crystalline hafnia", "design": {"dopant": "Nb", "codopant": "Lu", "share": 50}, "added_cations_1e14_per_cm2": {"Lu": 3.63, "Nb": 3.63}, "method": "Learned potentials made this structure. NEP89 quenched the two films, and PET-MAD relaxed them, and then, with every mass set to 25 u, melted the middle of the stack at 5000 K, held it at 3200 K for 4.5 ps, cooled it to 1400 K in 9 ps and then to 100 K, and relaxed it. r²SCAN at 500 eV (PAW, Γ point, dipole correction) then relaxed it for up to 12 steps, towards 0.12 eV/Å. Atoms tagged 0 stayed where the potentials put them, and those tagged 2 moved as one body. The undoped stacks' and crystalline oxides' values were calculated beforehand in the DFT code, with the same PAW files. A threshold shift is the vacuum step of a blank, which is the same stack with a layer of HfO₂, less this stack's.", "check_against_measurements": "This method missed its check: for six elements, differences between mean shifts were 0.32 V off, where 0.25 was allowed and predicting no change gives 0.44. That supports a large change's direction, and not its size. The other quantities are unchecked. No measured shift was compared for Lu. No measured shift was compared for Nb.", "limits": "There is no silicon channel, gate metal or fixed charge, and the layer was put at the interface by hand. The potentials have no explicit long-range electrostatics. PET-MAD's energies favour large dipoles more than r²SCAN's do, so it probably exaggerates differences between layers. The slab's free faces can set its gap. The melt's height is fixed by an assumed volume for each oxide, which the added thickness mostly repeats.", "note": "This is one small glass. Its step scatters from glass to glass by 0.6 to 1.2 V, depending on the layer, so only the mean of many is a prediction. A state's shares are as the DFT code divides it among the atoms, and another division would give other shares.", "zero_of_the_shifts": "The blank only adds HfO₂ to HfO₂, which should shift nothing, yet its vacuum step lies 0.26 ± 0.05 V from that of the stack with no layer, for an unknown cause. So the zero of these shifts is unsure by about that much, and those from the blank were mostly more negative than the measured ones.", "threshold_shift_of_all_cells_V": {"mean": 0.104, "standard_error": 0.074, "cells": 128, "mean_from_the_stack_with_no_layer": 0.369}, "r2SCAN": {"vacuum_step_hafnia_less_silica_eV": -1.915, "slab_gap_eV": 3.067, "highest_filled_state_shares": {"O": 0.93, "Si": 0.03, "Hf": 0.0, "Nb": 0.0, "Lu": 0.03}, "lowest_empty_state_shares": {"O": 0.31, "Si": 0.0, "Hf": 0.05, "Nb": 0.63, "Lu": 0.0}, "threshold_shift_V": 0.949, "largest_force_left_eV_per_angstrom": 0.092, "dopants": {"Lu": {"effective_coordination_number": 4.43, "oxygen_bond_angstrom": 2.148, "share_of_its_oxygens_on_Si": 0.53, "share_of_its_oxygens_on_Hf": 0.37}, "Nb": {"effective_coordination_number": 4.61, "oxygen_bond_angstrom": 1.916, "share_of_its_oxygens_on_Si": 0.42, "share_of_its_oxygens_on_Hf": 0.42}}, "Si_O_Si_bridges": 40, "oxygens_on_one_Si": 16, "O_O_bonds": 0}, "HSE06_on_that_structure": {"vacuum_step_hafnia_less_silica_eV": -2.04, "slab_gap_eV": 4.226}, "structure_from_the_learned_potentials": {"cell_angstrom": [10.5, 10.5, 29.0], "elements": "O Si Si Si O O O Si O O O O O O O Si O O Si Si O O Si O O Si O O Si O Si O Si O Si O O O Si O O O O O Si Si O O O Si O O O O Si O O Si O O O O O Si O Si O Si Si Si O O O O Hf O O O Hf Hf O Hf O Hf Hf O O Hf O O O O Hf O O O O Hf Hf O O O Hf O O Hf O O O O Hf O Hf Hf O O Hf Hf Hf O O O O O O O O O Hf O O Hf Hf Hf Hf O O O O Hf O O O O O O O O O Nb O O Lu O Nb O O Lu O Lu O O Nb Nb O O O Lu", "tags": "000101011001010100111011011100010111100000010000100101010111101011000101121212111112222212121112122222221121222112121211212212111121221211222111111111111111111111111111", "positions_angstrom": [[7.743, 0.365, 5.389], [9.655, 6.299, 8.008], [7.18, 1.645, 6.264], [9.323, 6.976, 11.064], [1.966, 5.513, 5.591], [3.531, 6.108, 12.004], [10.245, 7.582, 7.223], [2.43, 9.511, 10.133], [3.623, 10.396, 10.703], [6.762, 8.245, 5.194], [7.498, 1.3, 7.842], [2.883, 4.012, 9.561], [8.402, 5.485, 7.357], [8.479, 5.956, 11.926], [0.429, 5.288, 7.929], [8.886, 2.1, 11.771], [3.124, 0.401, 6.615], [3.268, 7.054, 7.353], [5.532, 8.684, 12.784], [2.894, 3.368, 11.03], [0.554, 5.149, 13.864], [9.973, 4.476, 5.637], [5.894, 3.145, 12.534], [0.475, 5.761, 18.397], [5.882, 6.712, 7.182], [4.046, 7.106, 10.853], [8.87, 8.502, 11.358], [7.365, 10.143, 9.931], [1.796, 0.036, 7.485], [5.55, 1.588, 6.064], [4.544, 6.226, 7.94], [2.698, 7.985, 10.609], [3.195, 3.532, 8.032], [9.234, 6.717, 9.483], [10.056, 3.881, 14.183], [9.896, 2.06, 10.428], [1.838, 1.154, 13.606], [1.057, 1.199, 8.38], [6.973, 10.341, 8.391], [4.412, 6.795, 5.055], [4.245, 4.676, 7.557], [9.366, 8.758, 5.203], [4.045, 2.17, 8.14], [5.335, 7.896, 11.39], [7.913, 9.271, 5.784], [8.308, 4.665, 5.96], [7.144, 5.593, 5.156], [2.264, 9.379, 8.531], [0.978, 10.224, 10.571], [2.872, 6.86, 5.775], [5.365, 10.351, 8.033], [7.277, 2.611, 11.757], [7.734, 9.245, 7.432], [4.262, 9.464, 13.31], [6.051, 6.814, 5.57], [2.045, 1.992, 10.845], [7.751, 3.126, 5.934], [7.954, 9.818, 11.418], [3.508, 1.355, 15.657], [6.721, 9.747, 12.457], [3.903, 7.179, 15.605], [1.903, 3.441, 7.02], [4.608, 6.396, 9.525], [0.908, 4.65, 6.497], [0.447, 2.985, 15.291], [2.53, 7.961, 15.304], [0.64, 10.018, 6.514], [0.274, 8.526, 6.023], [4.538, 0.976, 7.182], [0.794, 1.27, 10.034], [1.712, 7.989, 5.385], [8.823, 0.517, 12.063], [1.385, 7.386, 16.333], [2.082, 5.709, 22.124], [2.081, 1.857, 19.364], [10.055, 2.214, 21.917], [8.769, 4.537, 14.849], [2.083, 9.21, 22.127], [5.275, 2.002, 19.644], [4.223, 5.359, 19.864], [6.107, 3.997, 16.647], [9.606, 6.065, 19.809], [0.706, 7.478, 20.305], [3.548, 9.208, 23.524], [6.213, 0.466, 22.422], [7.328, 2.217, 22.125], [4.8, 5.715, 21.94], [6.213, 7.463, 22.423], [8.625, 7.867, 19.836], [4.843, 0.462, 23.897], [5.174, 1.659, 17.4], [7.659, 3.966, 23.941], [10.002, 9.419, 19.834], [5.856, 4.048, 20.235], [0.594, 3.237, 19.684], [7.325, 9.215, 22.127], [8.119, 8.788, 17.149], [3.548, 2.208, 23.524], [8.805, 2.214, 23.505], [10.097, 7.464, 23.872], [7.657, 0.466, 23.94], [10.054, 5.713, 21.917], [3.547, 5.709, 23.522], [4.8, 9.214, 21.941], [3.178, 5.691, 18.0], [4.23, 10.232, 16.951], [2.4, 7.458, 23.94], [8.892, 0.461, 19.607], [2.4, 3.959, 23.94], [4.844, 7.46, 23.897], [0.968, 0.459, 22.405], [5.619, 9.113, 18.161], [1.863, 7.38, 18.506], [0.968, 3.959, 22.402], [5.664, 5.823, 18.496], [2.4, 0.458, 23.945], [7.246, 4.254, 18.463], [8.805, 5.713, 23.504], [4.647, 5.686, 16.636], [3.707, 0.605, 19.189], [10.099, 3.96, 23.873], [5.793, 9.947, 15.646], [10.096, 0.463, 23.873], [4.844, 3.962, 23.898], [8.266, 5.99, 18.222], [4.801, 2.216, 21.941], [5.892, 0.293, 20.397], [3.152, 8.92, 18.161], [4.488, 9.081, 19.85], [7.159, 2.321, 19.075], [2.083, 2.207, 22.126], [7.023, 7.612, 18.553], [0.968, 7.46, 22.402], [8.804, 9.213, 23.505], [9.141, 2.4, 19.828], [7.327, 5.714, 22.125], [3.38, 7.249, 20.04], [8.54, 4.344, 20.202], [7.658, 7.463, 23.939], [6.213, 3.964, 22.423], [10.053, 9.213, 21.917], [2.042, 4.188, 12.097], [1.014, 0.402, 20.298], [1.967, 7.543, 13.825], [9.082, 3.274, 17.9], [9.679, 2.93, 12.912], [0.092, 0.058, 15.58], [6.06, 4.601, 13.111], [3.786, 4.068, 15.649], [6.972, 8.484, 15.579], [6.404, 6.922, 16.43], [5.464, 2.163, 13.843], [0.455, 3.86, 17.409], [6.16, 7.645, 13.881], [4.961, 2.657, 15.726], [1.603, 1.96, 17.45], [3.477, 3.373, 19.632], [7.575, 5.899, 13.719], [2.691, 9.562, 15.63], [10.091, 8.629, 16.197], [8.586, 8.027, 14.708], [5.989, 7.672, 20.305], [1.684, 6.057, 12.631], [1.456, 1.225, 15.363], [4.425, 2.883, 11.639], [0.413, 6.745, 11.481], [0.364, 8.858, 18.162], [3.655, 0.769, 12.562]]}, "structure_after_r2SCAN": {"cell_angstrom": [10.5, 10.5, 29.0], "elements": "O Si Si Si O O O Si O O O O O O O Si O O Si Si O O Si O O Si O O Si O Si O Si O Si O O O Si O O O O O Si Si O O O Si O O O O Si O O Si O O O O O Si O Si O Si Si Si O O O O Hf O O O Hf Hf O Hf O Hf Hf O O Hf O O O O Hf O O O O Hf Hf O O O Hf O O Hf O O O O Hf O Hf Hf O O Hf Hf Hf O O O O O O O O O Hf O O Hf Hf Hf Hf O O O O Hf O O O O O O O O O Nb O O Lu O Nb O O Lu O Lu O O Nb Nb O O O Lu", "tags": "000101011001010100111011011100010111100000010000100101010111101011000101121212111112222212121112122222221121222112121211212212111121221211222111111111111111111111111111", "positions_angstrom": [[7.743, 0.365, 5.389], [9.655, 6.299, 8.008], [7.18, 1.645, 6.264], [9.197, 6.84, 11.067], [1.966, 5.513, 5.591], [3.407, 5.942, 11.922], [10.245, 7.582, 7.223], [2.33, 9.412, 10.136], [3.527, 10.251, 10.755], [6.762, 8.245, 5.194], [7.498, 1.3, 7.842], [2.833, 3.952, 9.567], [8.402, 5.485, 7.357], [8.302, 5.834, 11.9], [0.429, 5.288, 7.929], [8.786, 1.944, 11.708], [3.124, 0.401, 6.615], [3.268, 7.054, 7.353], [5.404, 8.558, 12.792], [2.848, 3.227, 10.997], [0.505, 4.893, 13.864], [9.973, 4.476, 5.637], [5.795, 2.906, 12.49], [0.206, 5.18, 18.288], [5.882, 6.712, 7.182], [3.904, 7.012, 10.827], [8.79, 8.372, 11.389], [7.327, 10.083, 9.937], [1.796, 0.036, 7.485], [5.55, 1.588, 6.064], [4.544, 6.226, 7.94], [2.542, 7.859, 10.559], [3.195, 3.532, 8.032], [9.174, 6.68, 9.471], [9.989, 3.641, 14.143], [9.79, 1.915, 10.374], [1.527, 0.677, 13.498], [1.057, 1.199, 8.38], [6.973, 10.341, 8.391], [4.412, 6.795, 5.055], [4.245, 4.676, 7.557], [9.366, 8.758, 5.203], [4.045, 2.17, 8.14], [5.163, 7.82, 11.388], [7.913, 9.271, 5.784], [8.308, 4.665, 5.96], [7.144, 5.593, 5.156], [2.264, 9.379, 8.531], [0.87, 10.123, 10.521], [2.872, 6.86, 5.775], [5.365, 10.351, 8.033], [7.176, 2.435, 11.689], [7.734, 9.245, 7.432], [4.146, 9.34, 13.346], [6.051, 6.814, 5.57], [1.967, 1.873, 10.82], [7.751, 3.126, 5.934], [7.867, 9.684, 11.431], [3.288, 0.941, 15.465], [6.636, 9.57, 12.467], [3.682, 6.811, 15.6], [1.903, 3.441, 7.02], [4.563, 6.352, 9.52], [0.908, 4.65, 6.497], [0.299, 2.595, 15.182], [2.302, 7.578, 15.294], [0.64, 10.018, 6.514], [0.274, 8.526, 6.023], [4.538, 0.976, 7.182], [0.717, 1.175, 10.006], [1.712, 7.989, 5.385], [8.737, 0.381, 12.08], [1.149, 6.926, 16.249], [1.747, 5.076, 22.022], [1.768, 1.282, 19.29], [9.72, 1.581, 21.815], [8.725, 4.303, 14.86], [1.748, 8.577, 22.025], [4.972, 1.419, 19.547], [3.938, 4.774, 19.728], [5.912, 3.471, 16.525], [9.328, 5.435, 19.709], [0.399, 6.858, 20.215], [3.213, 8.575, 23.422], [5.878, -0.168, 22.32], [6.993, 1.584, 22.023], [4.465, 5.082, 21.838], [5.878, 6.83, 22.321], [8.328, 7.222, 19.78], [4.508, -0.171, 23.795], [4.825, 1.218, 17.358], [7.324, 3.332, 23.839], [9.669, 8.804, 19.752], [5.549, 3.451, 20.122], [0.29, 2.65, 19.632], [6.99, 8.582, 22.025], [7.879, 8.273, 17.173], [3.213, 1.575, 23.422], [8.47, 1.58, 23.403], [9.762, 6.831, 23.77], [7.322, -0.167, 23.838], [9.718, 5.08, 21.815], [3.212, 5.076, 23.42], [4.465, 8.581, 21.839], [2.931, 5.131, 17.854], [3.949, 9.791, 16.938], [2.065, 6.825, 23.839], [8.544, -0.166, 19.592], [2.065, 3.326, 23.838], [4.508, 6.827, 23.796], [0.633, -0.174, 22.303], [5.325, 8.493, 18.024], [1.586, 6.805, 18.42], [0.633, 3.325, 22.3], [5.401, 5.235, 18.369], [2.065, -0.175, 23.843], [6.97, 3.646, 18.351], [8.47, 5.079, 23.403], [4.415, 5.211, 16.499], [3.408, 0.028, 19.049], [9.764, 3.327, 23.771], [5.578, 9.615, 15.677], [9.761, -0.17, 23.771], [4.508, 3.329, 23.796], [7.994, 5.375, 18.129], [4.466, 1.582, 21.839], [5.544, -0.322, 20.289], [2.865, 8.355, 18.1], [4.201, 8.466, 19.737], [6.866, 1.718, 18.998], [1.748, 1.574, 22.024], [6.762, 7.004, 18.466], [0.632, 6.827, 22.3], [8.469, 8.58, 23.403], [8.824, 1.779, 19.738], [6.992, 5.081, 22.024], [3.071, 6.636, 19.953], [8.241, 3.723, 20.112], [7.323, 6.83, 23.837], [5.878, 3.331, 22.321], [9.718, 8.58, 21.815], [2.004, 3.967, 12.131], [0.695, -0.202, 20.196], [1.811, 7.306, 13.775], [8.799, 2.642, 17.806], [9.574, 2.808, 12.818], [-0.187, -0.372, 15.51], [5.945, 4.314, 13.186], [3.63, 3.622, 15.45], [6.677, 8.104, 15.622], [6.184, 6.409, 16.307], [5.339, 1.824, 13.721], [0.157, 3.294, 17.313], [5.951, 7.431, 13.853], [4.76, 2.184, 15.609], [1.34, 1.409, 17.37], [3.164, 2.791, 19.559], [7.458, 5.661, 13.74], [2.399, 9.185, 15.647], [9.845, 8.182, 16.132], [8.31, 7.672, 14.71], [5.673, 7.041, 20.195], [1.573, 5.824, 12.579], [1.212, 0.744, 15.253], [4.358, 2.718, 11.576], [0.272, 6.518, 11.476], [0.092, 8.287, 18.107], [3.488, 0.625, 12.602]]}, "run_times": ["melt and quench of 2 cells with the learned potential PET-MAD, 64 runs (168 atoms): 2,389 to 7,216 s each on 4 vCPUs (AMD EPYC, Intel Xeon).", "r²SCAN relaxation, 128 runs (168 atoms): 129 to 948 s each on 16 vCPUs (AMD EPYC, Intel Xeon).", "HSE06 single point, 4 runs (168 atoms): 418 to 875 s each on 16 vCPUs (AMD EPYC, Intel Xeon)."]}